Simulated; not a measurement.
{"formula": "CoS2", "space_group": "Pa-3", "property": "surface energy and work function", "of": {"face": "(2 1 0)", "terminations": ["S, with S at 0.15 Å and Co at 0.42 Å beneath it as cut", "Co, with S at 0.81 Å beneath it as cut"]}, "method": {"name": "r²SCAN on a slab", "program": "dft", "known_error": "In our r²SCAN tests on four faces of Fe and Ni, work functions were 0.25 to 1.0 eV too low, and Fe's mean surface energy matched measurement; other magnets' are untested."}, "notes": ["The slab was started in the crystal's magnetic order, and no other was tried at the face.", "The surface stress is rough: in our test on one face of a metal, it went from 0.8 to 1.9 N/m with the mesh and the thickness.", "The moments are sizes, for each element's outermost atoms, however deep those lie. Each is within a sphere whose radius is about 0.4 of its atom's shortest bond, so a change in that bond at the face changes the value by that alone.", "The cut breaks 14.6 Co–S (2.32 Å) and 2.9 S–S (2.10 Å) bonds per nm², for the two new faces together.", "The slab's two sides differ, so its energy and stress are their means, and any pair of numbers is in the order of the terminations.", "The slab is bare and stoichiometric. A learned potential (PET-OMat) chose its cut and starting positions, from which r²SCAN relaxed it, with its middle held. A reconstruction may have been missed, and no other thickness was tried.", "The remaining notes are on the crystal's structure and ground state.", "Without a U, r²SCAN can turn an insulating sulfide or selenide with moments into a metal, as r²SCAN did GaV₄S₈ in our tests, though most such metals had no gap in HSE06 either.", "r²SCAN can give a metal moments that are too large, or that the real one lacks, and can choose the wrong order."], "caution": "Some of these results are doubtful; see the notes after them.", "values": {"mean_surface_energy_J_per_m2": 0.9, "work_function_eV": [5.37, 5.4], "mean_tensile_surface_stress_averaged_over_directions_N_per_m": 1.1, "outer_atoms_move_out_from_slab_middle_A": [{"S": -0.04}, {"Co": -1.29}], "moment_within_spheres_of_topmost_atoms_μB": [{"Co": 1.13}, {"Co": 0.12}], "their_moment_within_spheres_in_the_crystal_μB": [{"Co": 1.05}, {"Co": 1.05}]}, "structure": {"cell": {"a": 5.528}, "sites": [["Co", "4a", 0, 0, 0], ["S", "8c", 0.3904, 0.3904, 0.3904]], "relaxed_in": "r²SCAN", "starting_structure": "a measured one from the Crystallography Open Database", "slab": {"atoms": 60, "thickness_A": 12.4, "surface_cell": {"a": 5.53, "b": 12.36, "gamma": 90.0}}}, "ground_state": {"method": "r²SCAN", "program": "dft", "energy_above_hull_meV_per_atom": 0, "magnetic_order": "ferromagnetic"}, "notes_on_the_results": {"notes": ["Relaxing forms new Co–S bonds of 2.11 Å in place of severed ones.", "It moves Co atoms by up to 1.5 Å, so the values are of a face that has rearranged, and may no longer end as it was cut.", "The remaining notes are on the crystal's structure and ground state.", "The Co ions lie on a symmetry axis and, by a rough count from the net moment, may have their d level partly filled, and no run started from a Jahn–Teller distortion that alternates from ion to ion. So r²SCAN could have missed a gap that needs such a distortion, or an order of the orbitals or charges."]}, "run_times": {"this_property": ["The learned potential PET-OMat, first guess at the structure, which DFT may not use (12 atoms): 17 s on 4 vCPUs (AMD EPYC).", "The learned potential PET-OMat, screening and relaxations of candidate slabs, 4 runs: from 39 s (at most 96 atoms, 1 face) to 3.0 min (at most 96 atoms, 8 faces) on 16 vCPUs, summing to 7.7 min.", "r²SCAN relaxation in a fixed cell, 3 runs (spin-polarised, cell with vacuum): from 49 s (24 atoms, 49 k-points, 5 steps) to 8.7 min (60 atoms, 21 k-points, 12 steps) on 16 vCPUs (AMD EPYC), summing to 12 min.", "r²SCAN single point, 4 runs (spin-polarised): from 85 s (12 atoms, 1,190 k-points) to 6.5 min (24 atoms, 100 k-points, cell with vacuum) on 4 vCPUs, summing to 12 min.", "r²SCAN single point, 2 runs (spin-polarised, cell with vacuum): 2.6 min (36 atoms, 70 k-points) and 5.6 min (60 atoms, 50 k-points) on 16 vCPUs (AMD EPYC).", "Together these used 8.2 vCPU-hours.", "These runs were for 3 cuts of its faces together."]}}